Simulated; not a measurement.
{"formula": "HfCo5", "space_group": "Cmmm", "property": "magnetic ground state among collinear orders", "method": {"name": "r²SCAN", "program": "dft", "known_error": "On metals of V to Ni other than oxides and halides in our tests, it told rightly whether a magnet has a net moment or is an antiferromagnet in 82 of 96, made strong magnets' net moments 14% too large on average, and gave moments to 13 of 22 that have no magnetic order. Its competing phases and elements may have used any of our builds. Put on one zero, their energies agreed within 0.13 meV per atom in nine of ten, but about one magnetic run in fifty ended in another state."}, "notes": ["The moments are spins alone, and a site's is that within a sphere whose radius is about 0.4 of its atom's shortest bond.", "A label such as Co1 counts that element's sites, in the structure's order.", "The values with spin–orbit coupling rest on a further run, with no atom moved and the spins started along c. All the others leave it out.", "Moments that are too large can reverse the polarisation's sign, as they do in iron.", "r²SCAN puts the magnetic metals Cr, Fe and Co too low in energy beside many of their compounds, so one that has been made can seem unstable, most of all where that element is among its competing phases.", "In our tests r²SCAN made most magnetic metals' net moments too large, a few by over half. A weak moment can be several times too large, and even a large one may not be real."], "caution": "Some of these results are doubtful; see the notes after them.", "structure": {"cell": {"a": 3.586, "b": 11.132, "c": 3.672}, "sites": [["Hf", "2a", 0, 0, 0], ["Co", "2c", 0.5, 0, 0.5], ["Co", "4i", 0, 0.3206, 0], ["Co", "4j", 0, 0.1784, 0.5]], "relaxed_in": "r²SCAN", "starting_structure": "a calculated one from the Alexandria database"}, "values": {"magnetic_order": "ferromagnetic", "kind_of_order_is_decided_in_this_method": true, "net_moment_μB_per_formula_unit": 6.94, "magnetisation_T": 1.1, "site_moments_μB": {"Hf": -0.28, "Co1": 1.2, "Co2": 1.8, "Co3": 1.67}, "spin_polarisation_at_fermi_level_percent": -57, "with_spin_orbit": {"sizes_of_spin_moments_μB": {"Hf": 0.28, "Co": {"from": 1.21, "to": 1.79}}, "net_spin_moment_μB_per_formula_unit": 6.93}, "without_it_on_the_same_k_points": {"sizes_of_spin_moments_μB": {"Hf": 0.28, "Co": {"from": 1.21, "to": 1.79}}, "net_spin_moment_μB_per_formula_unit": 6.92}, "list_of_orders": [{"order": "parallel spins", "energy_meV_per_magnetic_atom": 0}, {"order": "spins opposed in none of the Co2–Co2 pairs at 2.38 Å, all of the Co3–Co3 pairs at 2.40 Å, half of the Co2–Co3 pairs at 2.42 Å and none of the Co3–Co3 pairs at 3.97 Å", "energy_meV_per_magnetic_atom": 146}, {"order": "spins opposed in half of the Co2–Co2 pairs at 2.38 Å, half of the Co3–Co3 pairs at 2.40 Å, none of the Co2–Co3 pairs at 2.42 Å and all of the Co3–Co3 pairs at 3.97 Å", "energy_meV_per_magnetic_atom": 153}, {"order": "spins opposed in all of the Co2–Co2 pairs at 2.38 Å, none of the Co3–Co3 pairs at 2.40 Å, half of the Co2–Co3 pairs at 2.42 Å and none of the Co3–Co3 pairs at 3.97 Å", "energy_meV_per_magnetic_atom": 163}]}, "ground_state": {"method": "r²SCAN", "program": "dft", "energy_above_hull_meV_per_atom": 116}, "notes_on_the_results": {"notes": ["By their coarse meshes of k-points, the list's energies can be several meV off.", "The polarisation is averaged over about 0.1 eV, and is negative since it favours the minority spin.", "Another structure of this formula, one built by analogy in space group F-43m, lies 71 meV per atom below the crystal.", "The opposed moments on Hf are too small to count in the order's name, and over 0.5 μB they would make it ferrimagnetic.", "This is the lowest state found from 27 collinear starts. The list's distances and energies, per Co, are from rougher runs with fewer k-points, on the structure relaxed from parallel spins. With the two compared states relaxed and with the full k-points, the best other state lies 124 meV per Co higher. The list leaves out further states, from +160 up."]}}